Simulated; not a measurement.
{"formula": "MgHfIrAl", "space_group": "F-43m", "property": "lattice thermal conductivity", "of": {"temperature_K": 600}, "method": {"name": "the phonons' Boltzmann equation with three-phonon, four-phonon and isotope scattering, and wave-like tunnelling between branches, on forces from r²SCAN", "program": "The DFT code, phono3py 4.13 and FourPhonon 1.3, with our own scripts for the force constants", "known_error": "In our test of r²SCAN near 300 K on 44 crystals that are bonded in three dimensions, it lay typically 13% above single crystals' measured values and 50% above polycrystals', and one in ten was off by a factor of 2."}, "notes": ["The crystal is taken as perfectly ordered, and any mixing of its elements on one kind of site, as in a solid solution, would usually lower the conductivity, and greatly if their masses differ widely.", "The conductivity is a mean over directions, for the perfect lattice as it is at 0 K, whether or not that survives to this temperature.", "The force constants were fitted to the forces in 84 randomly displaced supercells, with Born charges found by perturbation theory with r²SCAN.", "The strongest bonds set the cubic forces' share, which says little of a loosely held atom.", "The carriers' medians are weighted by the heat that each mode carries, and that of the free path needn't be the product of the other two. These medians follow whichever modes still carry the heat, so more scattering can raise them.", "Branches are counted from the lowest at each wavevector.", "The phonons' mesh has 3,375 wavevectors, and a listed mode's share of the heat is that of all its equivalent wavevectors together. The modes nearest Γ also stand for the longer waves that the mesh misses, so their shares, and those of the lowest frequencies, depend on the mesh.", "Tunnelling between branches is in the conductivity, and is left out of the shares of the heat and of the medians.", "Wavevectors q are in the reciprocal axes of the conventional cell.", "The values leave out spin–orbit coupling.", "The remaining notes are on the crystal's structure and ground state.", "In an intermetallic compound, boride, carbide or silicide of a transition metal, the gap in r²SCAN can be too wide as well as too narrow."], "values": {"conductivity_W_per_m_K": 4.2, "isotopically_pure_conductivity_W_per_m_K": 4.2, "conductivity_in_100_nm_grains_W_per_m_K": 3.3, "frequency_below_which_heat_is_carried_in_100_nm_grains_cm-1": {"50%": 71, "90%": 130}, "percent_of_heat_by_the_lowest_three_branches_in_100_nm_grains": 90, "lattice_thermal_diffusivity_mm2_per_s": 1.7, "isochoric_heat_capacity_MJ_per_m3_K": 2.48, "heat_carriers": {"median_free_path_nm": 17, "median_speed_km_per_s": 2.3, "median_lifetime_ps": 7.3, "percent_of_heat_capacity_that_carries_half_the_heat": 2.2}, "frequency_below_which_heat_is_carried_cm-1": {"50%": 65, "90%": 116}, "percent_of_heat_by_frequency_cm-1": {"0 to 20": 6, "20 to 40": 17, "40 to 60": 20, "60 to 80": 27, "80 to 100": 14, "100 to 120": 8, "120 to 140": 2, "140 to 160": 1, "160 to 180": 2, "over 180": 4}, "percent_of_heat_by_branch": {"1": 36, "2": 26, "3": 30, "4": 0, "5": 1, "6": 3, "7 to 12": 4}, "modes_that_carry_the_most_heat": [{"branch": 3, "at": "q = (1/5, 1/15, 1/15)", "equivalent_wavevectors": 24, "frequency_cm-1": 55, "speed_km_per_s": 4.5, "lifetime_ps": 12, "percent_of_heat": 3.5}, {"branch": 3, "at": "q = (2/15, 0, 0)", "equivalent_wavevectors": 6, "frequency_cm-1": 30, "speed_km_per_s": 4.2, "lifetime_ps": 38, "percent_of_heat": 3.2}, {"branch": 3, "at": "q = (1/15, 1/15, 1/15)", "equivalent_wavevectors": 8, "frequency_cm-1": 32, "speed_km_per_s": 5.2, "lifetime_ps": 18, "percent_of_heat": 3.2}, {"branch": 1, "at": "q = (1/5, 1/15, 1/15)", "equivalent_wavevectors": 24, "frequency_cm-1": 29, "speed_km_per_s": 3.0, "lifetime_ps": 17, "percent_of_heat": 2.2}, {"branch": 2, "at": "q = (1/15, 1/15, 1/15)", "equivalent_wavevectors": 8, "frequency_cm-1": 14, "speed_km_per_s": 2.4, "lifetime_ps": 52, "percent_of_heat": 2.0}, {"branch": 1, "at": "q = (1/15, 1/15, 1/15)", "equivalent_wavevectors": 8, "frequency_cm-1": 14, "speed_km_per_s": 2.4, "lifetime_ps": 52, "percent_of_heat": 2.0}, {"branch": 3, "at": "q = (2/15, 2/15, 0)", "equivalent_wavevectors": 12, "frequency_cm-1": 48, "speed_km_per_s": 4.5, "lifetime_ps": 11, "percent_of_heat": 1.8}, {"branch": 1, "at": "q = (2/15, 2/15, 0)", "equivalent_wavevectors": 12, "frequency_cm-1": 18, "speed_km_per_s": 1.8, "lifetime_ps": 68, "percent_of_heat": 1.7}], "heat_capacity_weighted_anharmonic_linewidth_percent_of_frequency": 2.1, "cubic_forces_at_classical_thermal_displacements_percent_of_harmonic": 16, "four_phonon_percent_of_heat_carrying_phonons_scattering": 8, "tunnelling_percent_of_conductivity": 4}, "structure": {"cell": {"a": 6.387}, "sites": [["Mg", "4a", 0, 0, 0], ["Hf", "4c", 0.25, 0.25, 0.25], ["Ir", "4b", 0.5, 0.5, 0.5], ["Al", "4d", 0.75, 0.75, 0.75]], "relaxed_in": "r²SCAN", "starting_structure": "a calculated one from the Open Quantum Materials Database"}, "ground_state": {"method": "r²SCAN", "program": "dft", "energy_above_hull_meV_per_atom": 56, "magnetic_order": "none"}, "notes_on_the_results": {"notes": ["The conductivity would be 9% higher without four-phonon scattering, and 1% higher in the relaxation-time approximation.", "Our own correction for the longest sound waves, which phono3py's mesh samples poorly, gives 7% of the conductivity.", "The grains' walls are taken to scatter every phonon. The conductivity in grains includes 0.15 W/(m K) of tunnelling, which was calculated again with the walls' scattering added to the modes' widths.", "Tunnelling isn't calculated again for the mean values without four-phonon scattering and with one isotope of each element, but is held at 0.17 W/(m K).", "By the fitted force constants, the lowest optical mode at Γ is 140 cm⁻¹, with 54% of its kinetic energy on Ir and 35% on Hf; and the lowest mode of the waves that double the cell, at L, is 81 cm⁻¹, moving the atoms mostly across the wavevector, with 57% of its kinetic energy on Ir and 39% on Hf. A mode can be low because its atoms are heavy, so these shares needn't show which atom is held most loosely.", "A separate calculation of its harmonic spectrum, by frozen waves, found no imaginary mode at its own wavevectors."]}, "run_times": {"this_property": ["Drawing of randomly displaced supercells: 1 s on 4 vCPUs (AMD EPYC).", "r²SCAN single point, 16 runs (32 atoms): from 6 s (18 k-points) to 35 s (36 k-points) on 16 vCPUs, summing to 4.1 min.", "r²SCAN single point, 72 runs: from 12 s (16 atoms, 3×3×3 k-mesh) to 46 s (28 atoms, 18 k-points) on 4 vCPUs (Intel Xeon), summing to 34 min.", "r²SCAN DFPT permittivity and Born charges with their ground state (4 atoms, 6×6×6 k-mesh, further k-points of its own for the field's response): 24 s on 4 vCPUs (Intel Xeon).", "phono3py and FourPhonon, phonon Boltzmann transport with three-phonon scattering and randomly sampled four-phonon processes, after a fit of force constants to given forces (4 atoms, 3,375 three-phonon q-points): 90 s on 16 vCPUs (AMD EPYC).", "Together these used 3.8 vCPU-hours."]}}